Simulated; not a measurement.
{"formula": "KNpF4", "space_group": "Cmmm", "property": "Bader charges", "method": {"name": "r²SCAN+U (U = 1 eV on Np), with Bader's analysis of the density", "program": "our DFT code", "known_error": "In our tests on over 100 crystals, our DFT code's and VASP's mean charges of an element differed by 0.01 e in the median, and by about 0.3 e at most, in perchlorates, where our DFT code's match a calculation with all the electrons."}, "notes": ["A Bader charge is not an oxidation state: in a salt it's usually smaller, and in an alloy it also counts how the atoms share the space.", "Our own script averages the atoms' charges, and gives any maximum of the density on a bond between two like atoms of a non-metal or metalloid to those atoms.", "The values leave out spin–orbit coupling.", "The remaining notes are on the crystal's structure and ground state.", "The ground state's moments on neptunium are the spins alone, without the orbital moments that spin–orbit coupling brings. The real moments on neptunium, and their order, may be quite different, or they may vanish.", "With spin–orbit coupling a gap in r²SCAN+U is usually too narrow, so it needn't be nearer the real one than the gap without.", "r²SCAN+U can choose the wrong magnetic order, or give one to a crystal that really has none."], "caution": "The crystal's structure or ground state is in some doubt; see the notes after the results.", "structure": {"cell": {"a": 5.706, "b": 5.754, "c": 6.163}, "sites": [["K", "2a", 0, 0, 0], ["Np", "2c", 0.5, 0, 0.5], ["F", "8m", 0.25, 0.25, 0.2846]], "relaxed_in": "r²SCAN+U (U = 1 eV on Np)", "starting_structure": "a calculated one from the Alexandria database"}, "values": {"mean_charges_e": {"K": 0.9, "Np": 2.37, "F": -0.82}, "mean_basin_volumes_Å3": {"K": 18.3, "Np": 18.7, "F": 15.3}}, "ground_state": {"method": "r²SCAN+U", "program": "our DFT code", "energy_above_hull_meV_per_atom": 0, "magnetic_order": "antiferromagnetic"}, "notes_on_the_results": {"notes": ["The basins leave out 3% of the cell, where the density is under 0.001 electrons per bohr³.", "The remaining notes are on the crystal's structure and ground state.", "The crystal's structure is within 0.1 Å of space group P4/mmm.", "An order of the f orbitals strains the crystal by up to 0.5% and shifts atoms by up to 0.03 Å, which is averaged out in the structure that is given."]}, "run_times": {"this_property": ["Our DFT code, r²SCAN+U single point with Bader charges (12 atoms, 192 k-points, spin-polarised): 14 s on 16 vCPUs (AMD EPYC)."]}}